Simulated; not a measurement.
{"formula": "C12H12CdCl2N2O2", "space_group": "P-1", "property": "point defect", "of": {"defect": "C vacancy", "site": ["C", "2i", 0.4128, 0.8327, 0.519]}, "method": {"name": "r²SCAN+rVV10 supercell at one k-point, searched from several starting structures in PBEsol, corrected for its size, and set against HSE06's band edges", "program": "VASP 6.6.1, with our DFT code for the band edges and the permittivity, and pydefect 0.10.1 for the correction"}, "notes": ["The remaining notes are on the crystal's structure and ground state.", "The gap in r²SCAN+rVV10 is typically 20 to 30% too narrow, by our tests."], "caution": "Some of these results are doubtful; see the notes after them.", "values": {"host_band_gap_eV": 3.65, "stable_charges": [1, 0], "transition_levels": [{"charges": "+1/0", "above_valence_band_eV": 0.28, "below_conduction_band_eV": 3.37}], "formation_energy_with_fermi_level_at_valence_band_top_eV": {"+1": 0.62, "0": 0.9, "-1": 4.73, "-2": 8.86}, "formation_energy_with_fermi_level_in_mid_gap_eV": 0.9, "growth_for_these_energies": {"chemical_potentials_from_elements_at_0_K_eV": {"C": 0.0}, "in_equilibrium_with": ["the phases into which the crystal would decompose, in its place", "elemental C", "solid CH₄ from the Materials Project", "solid H₂O from the Materials Project", "solid Cd(NH₃)₂Cl₂ from the Materials Project", "solid NH₄Cl from the Materials Project", "solid Cd(OH)Cl from the Materials Project"]}, "unpaired_electrons": {"+1": 1, "0": 0}, "capture_of_a_carrier": {"charge_before": 1, "captures": "electron", "zero_phonon_line_eV": 3.37, "relaxation_energy_eV": 0.37, "mean_phonon_energy_meV": 104, "huang_rhys_factor": null, "classical_barrier_to_nonradiative_capture_eV": 6.12, "emission_peak_if_radiative_eV": 3.0, "emission_width_at_300_K_eV": 0.47}}, "structure": {"cell": {"a": 3.853, "b": 7.893, "c": 9.94, "alpha": 84.09, "beta": 82.65, "gamma": 83.68}, "sites": [["N", "2i", 0.0152, 0.2154, 0.8044], ["H", "2i", 0.0288, 0.6018, 0.0533], ["H", "2i", 0.0793, 0.9075, 0.6972], ["H", "2i", 0.1955, 0.5969, 0.766], ["H", "2i", 0.184, 0.41, 0.3173], ["H", "2i", 0.4068, 0.6062, 0.1332], ["H", "2i", 0.3437, 0.7023, 0.5309], ["Cd", "1a", 0, 0, 0], ["C", "2i", 0.0201, 0.5129, 0.7345], ["C", "2i", 0.1206, 0.6152, 0.1507], ["C", "2i", 0.1922, 0.2409, 0.6866], ["C", "2i", 0.2687, 0.9464, 0.6127], ["C", "2i", 0.3564, 0.1147, 0.5943], ["C", "2i", 0.4128, 0.8327, 0.519], ["O", "2i", 0.2223, 0.4048, 0.6365], ["Cl", "2i", 0.4186, 0.178, 0.1001]], "relaxed_in": "r²SCAN+rVV10", "starting_structure": "a measured one from the Crystallography Open Database"}, "ground_state": {"method": "r²SCAN+rVV10", "program": "our DFT code", "energy_above_hull_meV_per_atom": 215, "magnetic_order": "none"}, "notes_on_the_results": {"notes": ["Charges from +2 to −2 were calculated, in a supercell of 124 atoms whose images lie 10.4 Å apart. There, at one mean-value k-point, away from Γ, VASP relaxed 13 defect structures with PBEsol, and then, with r²SCAN+rVV10, the best at each charge that the defect held. A relaxation stops, often at its first step in the second functional, once it is predicted to gain under 4 meV more in the first or 8 meV in the second, and that gain is counted. One that runs out of steps may have up to 50 meV left. The size correction (after Kumagai and Oba) uses a static permittivity of 3.9 to 5.6 by axis. Of two sites it is on the one that is lowest at a charge of 0, by 0.53 eV in PBEsol. Its other charges were started only there, and on another site its levels may differ. Of the six sites that C has, only three were calculated.", "Aligned by the mean electrostatic potential, HSE06's valence-band top lies 0.42 eV below r²SCAN+rVV10's, and its conduction-band bottom 0.34 eV above r²SCAN+rVV10's, whose gap is 2.88 eV with the supercell's settings. Unless it is said below, a deep level stays put while those edges move, so its depth changes by that edge's shift.", "No negative state was found to be stable in the gap (though the crossing (0/−1) lies only 0.19 eV inside the conduction band).", "At a charge of 0, one H atom nearby moves 2.1 Å, into the empty site, and then has 1 C at 1.10 Å, while one other H atom moves 1.4 Å towards the site, and 3 atoms have between them formed 1 C–H bond of 1.10 Å and 1 C–C bond of 1.51 Å. At a charge of +1, with one unpaired electron and 52% of the atoms' spin on one N and two C, one H atom nearby moves 2.1 Å, into the empty site, and then has 1 C at 1.10 Å, while one other H atom moves 1.3 Å towards the site, and 3 atoms have between them formed 1 C–H bond of 1.10 Å and 1 C–C bond of 1.50 Å.", "At a charge of −2 it or the atoms near it can rearrange, but the best such structure that was found misses being stable by 0.67 eV where it comes nearest: one H atom nearby moves 1.8 Å away from the site, and then has 1 C at 1.12 Å, while one other H atom moves 1.3 Å towards the site, and 4 atoms have between them formed 1 C–H bond of 1.12 Å and 1 C–C bond of 1.42 Å.", "By these energies the crystal can't form from Cl₂, H₂, N₂ and O₂ at 1000 K and 1 bar (−1.20 eV for Cl, −0.71 eV for H, −1.03 eV for N and −1.10 eV for O), so, of the growths that its competing phases allow, the one that needs the least of those gases is taken, whether or not it is the best. These energies put the crystal 215 meV per atom above its competing phases of other formulas, so it is taken as level with them, which narrows the chemical potentials' range or fixes them.", "At a charge of +1 the defect can capture an electron from the conduction-band bottom, which frees 3.37 eV. The atoms then move, by 2.9 amu^½ Å in mass-weighted distance, and give 0.37 eV to phonons, so the emission peaks at 3.00 eV. Of that relaxation, 0.15 eV is the correction for the cell's size, mostly for the ions' polarisation beyond it. The motion and its forces are only those within the cell. By the forces that set off that motion, the phonons' mean energy is 104 meV, and so the Huang–Rhys factor is 3.5. That makes the band 0.46 eV wide at half its height in the cold, and 0.47 eV at 300 K. The two states' parabolas cross 6.1 eV up, which is the classical barrier to capture without light. Any error in HSE06's gap passes into these energies. Stiff modes rule the phonons' mean energy, and far softer ones the atoms' motion, so that Huang–Rhys factor can't be trusted. The electron is taken from its band's edge, though by this method it first traps itself in this crystal, by perhaps 0.17 eV, which would lower the zero-phonon line by as much. In our tests in GaN, this method's emission peaks were 0.15 to 0.9 eV too low.", "It didn't settle on every site, so a lower one may have been missed.", "With the Fermi level at the valence-band top, the formation energy is 2.81 eV at a charge of +2. By these runs that charge is never stable, and in a larger cell the defect may not keep it.", "No growth is in equilibrium with so unstable a crystal. Its own atoms' chemical potentials are on average 0.22 eV higher than those that are used, and one element's may be many times that, which would shift the formation energies, but not the levels.", "At a charge of −1, where it isn't stable, the last carriers may be the band's own, which only so small a cell holds near the defect. The level (+1/0) lies inside r²SCAN's own valence band, and would leave the gap if it moved with that edge to HSE06's. By this method, the last hole at a charge of +1 is bound hardly more deeply, if at all, than one that traps itself in the perfect crystal, which gains perhaps 0.20 eV with its self-interaction avoided. So it may belong or pass to the host, and that charge may not be stable. Only the nearest neighbours are listed, so longer bonds may be left out. HSE06 often makes so wide a gap too narrow, by a few tenths of an eV or, in the widest, by over 2 eV, so levels may lie further from one edge or both than is given, and one just inside the true gap may be missed. The edges' error also passes into the formation energies of charged states, and of those with a shallow or localised carrier."], "on_the_method": {"known_error": "This sort of defect wasn't checked systematically, but donors' levels deeper than 0.1 eV were 0.4 eV from measured ones on average, and anion vacancies' 0.6 eV; formation energies were 0.5 eV off for Schottky and Frenkel pairs, nearly all in halides, and a like calculation of neutral oxygen vacancies was 0.8 eV off."}}, "run_times": {"this_property": ["Our DFT code, r²SCAN single point, 2 runs (31 atoms): 6 s (36 k-points) and 13 s (144 k-points) on 16 vCPUs (AMD EPYC).", "Our DFT code, r²SCAN single point with band energies, 3 runs (31 atoms, 36 k-points): from 7 s (bands at 15 k-points) to 15 s (bands at 129 k-points) on 16 vCPUs (AMD EPYC), summing to 31 s.", "Our DFT code, HSE06 single point with band energies (31 atoms, 36 k-points, bands at 2 k-points): 2.0 min on 16 vCPUs (AMD EPYC).", "Our DFT code, r²SCAN single point with band energies (31 atoms, 64 k-points, bands at 4 k-points): 9 s on 16 vCPUs (AMD EPYC).", "Our DFT code, r²SCAN DFPT Γ-point phonons, permittivity and Born charges with their ground state (31 atoms, 36 k-points, further k-points of its own for the field's response): 54 s on 16 vCPUs (AMD EPYC).", "pydefect, finite-size charge corrections, 14 runs: 2 to 3 s each on 4 vCPUs, summing to 29 s.", "Its runs, timed or not, include those on the perfect crystal, and any on an element, but not those behind its hull of competing phases."]}}